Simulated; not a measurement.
{"formula": "CoPd2Pt", "space_group": "P4mm", "property": "magnetic ground state among collinear orders", "method": {"name": "r²SCAN", "program": "dft", "known_error": "On metals of V to Ni other than oxides and halides in our tests, it told rightly whether a magnet has a net moment or is an antiferromagnet in 82 of 96, made strong magnets' net moments 14% too large on average, and gave moments to 13 of 22 that have no magnetic order. Its competing phases and elements may have used any of our builds. Put on one zero, their energies agreed within 0.13 meV per atom in nine of ten, but about one magnetic run in fifty ended in another state."}, "notes": ["The moments are spins alone, and a site's is that within a sphere whose radius is about 0.4 of its atom's shortest bond.", "A label such as Pd1 counts that element's sites, in the structure's order.", "The values with spin–orbit coupling rest on a further run, with no atom moved and the spins started along c. All the others leave it out.", "Moments that are too large can reverse the polarisation's sign, as they do in iron.", "r²SCAN puts the magnetic metals Cr, Fe and Co too low in energy beside many of their compounds, so one that has been made can seem unstable, most of all where that element is among its competing phases.", "In our tests r²SCAN made most magnetic metals' net moments too large, a few by over half. A weak moment can be several times too large, and even a large one may not be real."], "caution": "Some of these results are doubtful; see the notes after them.", "values": {"magnetic_order": "ferromagnetic", "kind_of_order_is_decided_in_this_method": true, "net_moment_μB_per_formula_unit": 3.05, "magnetisation_T": 0.63, "site_moments_μB": {"Co": 2.27, "Pd1": 0.2, "Pd2": 0.37, "Pt": 0.36}, "spin_polarisation_at_fermi_level_percent": -60, "with_spin_orbit": {"sizes_of_spin_moments_μB": {"Co": 2.26, "Pd": {"from": 0.18, "to": 0.36}, "Pt": 0.34}, "net_spin_moment_μB_per_formula_unit": 2.99}, "without_it_on_the_same_k_points": {"sizes_of_spin_moments_μB": {"Co": 2.27, "Pd": {"from": 0.19, "to": 0.37}, "Pt": 0.35}, "net_spin_moment_μB_per_formula_unit": 3.02}, "list_of_orders": [{"order": "parallel spins", "energy_meV_per_magnetic_atom": 0}, {"order": "spins opposed in none of the Co–Co pairs at 2.71 Å, none at 3.84 Å and all at 7.69 Å", "energy_meV_per_magnetic_atom": 7.5}, {"order": "spins opposed in 1/4 of the Co–Co pairs at 2.71 Å, half at 3.84 Å and none at 7.69 Å", "energy_meV_per_magnetic_atom": 75}, {"order": "spins opposed in half of the Co–Co pairs at 2.71 Å, half at 3.84 Å and all at 7.69 Å", "energy_meV_per_magnetic_atom": 86}, {"order": "spins opposed in all of the Co–Co pairs at 2.71 Å, none at 3.84 Å and none at 7.69 Å", "energy_meV_per_magnetic_atom": 133}]}, "structure": {"cell": {"a": 2.713, "c": 7.678}, "sites": [["Co", "1a", 0, 0, 0], ["Pd", "1a", 0, 0, 0.4997], ["Pd", "1b", 0.5, 0.5, 0.2325], ["Pt", "1b", 0.5, 0.5, 0.7695]], "relaxed_in": "r²SCAN", "starting_structure": "a calculated one from the Alexandria database"}, "ground_state": {"method": "r²SCAN", "program": "dft", "energy_above_hull_meV_per_atom": 5}, "notes_on_the_results": {"notes": ["By their coarse meshes of k-points, the list's energies can be several meV off.", "The polarisation is averaged over about 0.1 eV, and is negative since it favours the minority spin.", "This is the lowest state found from 11 collinear starts. The list's distances and energies, per Co, are from rougher runs with fewer k-points, on the structure relaxed from parallel spins. With the full k-points, and relaxed only where that promised a gain, the best other state lies 4.6 meV per Co higher. The list leaves out further states, from +105 up."]}}